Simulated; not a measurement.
{"formula": "KAuNpSe3", "space_group": "Cmcm", "property": "magnetic ground state among collinear orders", "method": {"name": "r²SCAN+rVV10", "program": "dft", "known_error": "On compounds of Ce, Yb and the actinides in our tests, it told rightly whether a magnet has a net moment or is an antiferromagnet in 29 of 41, and gave moments to 30 of 43 that have no magnetic order."}, "notes": ["The moments are spins alone, and a site's is that within a sphere whose radius is about 0.4 of its atom's shortest bond.", "A label such as Se1 counts that element's sites, in the structure's order.", "The values with spin–orbit coupling rest on a further run, with no atom moved and the spins started along c. All the others leave it out. A small change in an actinide's spin doesn't show that the coupling matters little.", "A partly filled 5f shell has several states in r²SCAN, and a calculation can end in one that is up to 0.1 eV per atom above the lowest, with another gap and another ranking of the magnetic orders.", "The moments on neptunium are the spins alone, without the orbital moment, which opposes the spin and is usually as large or larger. The real moments on neptunium, and their order, may be quite different, or they may vanish.", "r²SCAN puts the filled 5f levels of neptunium too high and the empty ones too low, so the real gap may be much wider than r²SCAN's."], "caution": "Some of these results are doubtful; see the notes after them.", "values": {"magnetic_order": "ferromagnetic", "kind_of_order_is_decided_in_this_method": false, "net_moment_μB_per_formula_unit": 3.0, "magnetisation_T": 0.22, "site_moments_μB": {"Au": -0.05, "Np": 3.12, "Se1": -0.07, "Se2": -0.07}, "with_spin_orbit": {"sizes_of_spin_moments_μB": {"Np": 2.95}, "net_spin_moment_μB_per_formula_unit": 2.88}, "without_it_on_the_same_k_points": {"sizes_of_spin_moments_μB": {"Np": 3.12}, "net_spin_moment_μB_per_formula_unit": 3.0}, "list_of_orders": [{"order": "spins opposed in all of the Np–Np pairs at 4.16 Å, none at 5.35 Å and half at 7.49 Å", "energy_meV_per_magnetic_atom": -163}, {"order": "spins opposed in all of the Np–Np pairs at 4.16 Å, half at 5.35 Å and half at 7.49 Å", "energy_meV_per_magnetic_atom": -160}, {"order": "spins opposed in all of the Np–Np pairs at 4.16 Å, all at 5.35 Å and half at 7.49 Å", "energy_meV_per_magnetic_atom": -157}, {"order": "spins opposed in none of the Np–Np pairs at 4.16 Å, half at 5.35 Å and none at 7.49 Å", "energy_meV_per_magnetic_atom": -52}, {"order": "parallel spins", "energy_meV_per_magnetic_atom": 0}]}, "structure": {"cell": {"a": 4.169, "b": 14.374, "c": 10.67}, "sites": [["K", "4c", 0, 0.2492, 0.25], ["Au", "4c", 0, 0.5425, 0.25], ["Np", "4a", 0, 0, 0], ["Se", "4c", 0, 0.9276, 0.25], ["Se", "8f", 0, 0.3671, 0.5444]], "relaxed_in": "r²SCAN+rVV10", "starting_structure": "a calculated one from the Open Quantum Materials Database"}, "ground_state": {"method": "r²SCAN+rVV10", "program": "dft", "energy_above_hull_meV_per_atom": 0}, "notes_on_the_results": {"notes": ["By their coarse meshes of k-points, the list's energies can be several meV off.", "The magnetic order is undecided, since the states that were compared may fill their orbitals differently. The values are for the one that ends lowest.", "This is the lowest state, but for one that is told of below, found from nine collinear starts. The list's distances and energies, per Np, are from rougher runs with fewer k-points, on the structure relaxed from parallel spins. With the two compared states relaxed and with the full k-points, the best other state lies 8.4 meV per Np higher. The list leaves out further states, from −52 up.", "The rougher runs and the final ones disagree by far more than their k-points explain, so they probably reached different fillings of the orbitals. So the differences from parallel spins in the list aren't couplings of the spins, and the order is in doubt.", "An earlier run with moments ended about 28 meV per atom below the ground state that is given, in a state of the electrons that the final runs didn't find again. So the crystal's energy is probably too high by about that, and the differences between its magnetic orders are in doubt."]}}